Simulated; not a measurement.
{"compound": "Co(cod)(C5H5)", "formula": "C13H17Co", "g_per_mol": 232.2, "ligands_with_charges_guessed_from_their_bond_lengths": {"cod": "C1CC=CCCC=C1, bound by 4 C", "C5H5": "c1cc[cH-]c1, bound by 5 C"}, "crystal": "The start is a measured structure (at 150 K, Hamilton et al., 2016, doi:10.1021/acs.inorgchem.6b01146; COD 4348386). As it's used here, it's in P2_1/c and is made of molecules, with 4 C13H17Co in a primitive cell.", "method": "Plane-wave PAW DFT in VASP 6.6.1, at 520 eV, without spin–orbit coupling. rev-vdW-DF2 relaxed the crystal, with its cell and in its starting symmetry unless a mode at Γ proved clearly unstable, and the free molecule. r²SCAN-D4, r²SCAN+rVV10 and, in all but the dearest crystals, PBE0-D4 are single points on those structures. The compound is taken to stay this crystal and to evaporate whole: melting, other crystal forms, the loss of a ligand and decomposition weren't calculated, so a value doesn't show that it can be sublimed. Each molecule is in a cube that keeps it over 9 Å from its images, with a dipole correction. The crystal's k-mesh is 2×2×2 for its energies, in a primitive cell of 7.3×11.2×12.5 Å, and repeats over at least 10.5 Å for its relaxation. PBE0's exact exchange is cut off at 7 Å in both phases. No larger or smaller molecule was tried in the vapour. Every method shares rev-vdW-DF2's harmonic vibrations. The crystal has no thermal expansion or disorder, which overstates the entropy of sublimation and the pressure. The gas is ideal, with one conformer and any mirror image. Above its melting point the real pressure is the liquid's, which is lower. The vibrations come from finite differences, of 0.007 Å in the gas and 0.015 Å in the crystal, in a cell of 248 atoms at one k-point, with Phonopy and no dipole–dipole correction. Imaginary modes count as real, and none as under 8 cm⁻¹. By our own approximation, each group that can turn has a weak further spring, so that its entropy tends to a free rotor's and doesn't grow without limit.", "known_errors": ["In a check against measurements, rev-vdW-DF2 met our marks for enthalpies and temperatures, but missed our mark for changes between like compounds. They're mostly halides, carbonyls, cyclopentadienyls and β-diketonates, with no amide or alkoxide. Some vibrations, single points and gases' shapes were redone after its first scores.", "On 69 measured crystals the enthalpy's mean error was 13% in rev-vdW-DF2, 13% in r²SCAN-D4, 19% in r²SCAN+rVV10 and 11% in PBE0-D4, with biases of +8%, +3%, +17% and +3%. Part of that is the measurements', as two of one compound differ by 13% on average, in the 39 that have several. In rev-vdW-DF2 the change between 92 like pairs was off by 14 kJ/mol (81% of its mean size), with the right sign in 40 of the 53 changes of 10 kJ/mol or more.", "On 29, the kelvins at which a measured pressure is reached were off by 8%, 12%, 8% and 12%, in that order of methods, and the pressures by a mean 1.0, 1.6, 1.0 and 1.7 powers of ten. For the 16 metal-organics, hypothetical packings included, log10 of the calculated pressure over the measured one averaged +1.2, +1.9, +0.1 and +2.4, and 9 M(acac)3's entropies of sublimation were 12 to 20% too high, which r²SCAN+rVV10's high enthalpies offset.", "Hypothetical packings were off by 24% in 25 enthalpies and 15% in 6 temperatures, in rev-vdW-DF2. The worst temperature, ZrBr4's, was off by -44%.", "A second DFT program, our DFT code, repeated 44 early crystals' static energies on the same structures. It differed by a mean 1.5% in r²SCAN+rVV10, but was always lower in rev-vdW-DF2: by 4 to 7% for compounds with carbon, and by up to 18% for halides.", "In small crystals, 680 eV (six tested) or finer grids (five) moved the static energies by 0.6% at most. Another 3 Å on the least vacuum and the mesh's least repeat (eleven) moved them by up to 0.3%, or 2% in SbI3. A larger cell for the vibrations moved six crystals' entropies by up to 1.6%, and their lowest optical modes by up to 7%, but in 39 whose first cell had forces of over 0.04 eV/Å it moved the entropy by up to 6%, and in 17 of those a low mode by 10 to 58%. ", "For a random 30 early molecules of over 35 atoms, a longer search of the gas's shapes, from another seed, gained at most 0.6 kJ/mol (0.3% of the static energy). "], "spin": {"net_unpaired_electrons": "0", "about": "No other spin of the crystal's own molecule was calculated."}, "sublimation": [{"change": "Co(cod)(C5H5), crystal → Co(cod)(C5H5), gas", "static_energy_kJ_per_mol": {"rev-vdW-DF2": 104.1, "r²SCAN-D4": 95.2, "r²SCAN+rVV10": 110.3, "PBE0-D4": 89.7, "range": "20.6 kJ/mol, 21% of their mean size"}, "enthalpy_at_298_K_kJ_per_mol": {"rev-vdW-DF2": 98.5, "r²SCAN-D4": 89.5, "r²SCAN+rVV10": 104.7, "PBE0-D4": 84.1, "range": "20.6 kJ/mol, 22% of their mean size"}, "entropy_at_298_K_and_1_bar_J_per_mol_K": 210, "zero_point_change_kJ_per_mol": -2.9}], "vapour_pressure_over_the_crystal": {"°C": [25, 50, 100, 150], "log10_Pa": {"rev-vdW-DF2": [0.0], "r²SCAN-D4": [0.3, 1.5, 3.4, 4.8], "r²SCAN+rVV10": [-2.4, -1.0, 3.0], "PBE0-D4": [1.2, 2.3, 4.1, 5.5]}, "K_at_which_it_is_133_Pa_(1_Torr)": {"rev-vdW-DF2": 373, "r²SCAN-D4": 339, "r²SCAN+rVV10": 397, "PBE0-D4": 318, "range": "79 K, 22% of their mean size"}}, "parts_of_the_first_static_energy_kJ_per_mol": {"parting_the_rigid_molecules_in_rev-vdW-DF2": 105.2, "their_relaxing_in_the_gas_in_rev-vdW-DF2": -1.0, "the_D4_term_of_r²SCAN-D4": 60.4, "the_D4_term_of_PBE0-D4": 99.1}, "in_rev-vdW-DF2": {"mean_bonds_Å": {"measured": {"Co–C": 2.06}, "relaxed_crystal": {"Co–C": 2.048}, "gas": {"Co–C": 2.048}}, "crystal": {"density_g_per_cm3": 1.561, "short_contacts_between_molecules_Å": {"C···H": 2.6, "H···H": 2.19, "C···C": 3.47, "Co···C": 4.19}, "lowest_optical_modes_at_Γ_cm-1": "39 43 44 49 52 55 56 57 62 66 68 69", "space_group": "P2_1/c", "hall_symbol": "-P 2ybc", "cell_Å_and_degrees": [12.46, 7.27, 11.181, 90.0, 102.716, 90.0], "fractional_sites": "Co 0.2110 0.8180 0.7057; C 0.3564 0.0073 0.5652; C 0.4344 0.9051 0.8418; C 0.2612 0.1417 0.5683; C 0.3729 0.0890 0.8388; C 0.3358 0.8205 0.6181; C 0.3739 0.7749 0.7441; C 0.1986 0.0861 0.6645; C 0.2500 0.0600 0.7903; C 0.1766 0.5463 0.7393; C 0.1226 0.5924 0.6153; C 0.1359 0.6641 0.8213; C 0.0500 0.7409 0.6200; C 0.0600 0.7882 0.7472; H 0.4354 0.0637 0.6166; H 0.3660 0.9895 0.4700; H 0.5208 0.9264 0.8337; H 0.4394 0.8390 0.9317; H 0.2920 0.2853 0.5838; H 0.2033 0.1426 0.4782; H 0.3883 0.1489 0.9315; H 0.4047 0.1903 0.7814; H 0.3257 0.7056 0.5529; H 0.3916 0.6290 0.7651; H 0.1117 0.1278 0.6448; H 0.1984 0.0808 0.8570; H 0.2374 0.4376 0.7653; H 0.1371 0.5264 0.5328; H 0.1592 0.6627 0.9210; H 0.9983 0.8106 0.5419; H 0.0167 0.9004 0.7808"}, "gas": {"Co(cod)(C5H5)": {"search": "The learned potential OrbMol-v2 relaxed 16 shaken starts, with any groups turned, and no other isomer tried. DFT relaxed the shape that it has in the crystal's start, and the potential's lowest. They ended within 0.3 kJ/mol. One ring was then turned halfway to its next atom and it was relaxed again, which gained under 0.3 kJ/mol, if anything.", "ligand_atoms_at_bonding_distance": "Co has 9 C", "dipole_D": 0.13, "symmetry_within_0.3_Å": {"symmetry_number": 1, "is_chiral": true}, "lowest_modes_cm-1": "11 114 156 160 188 248 269 295 357 371 383 410", "structure_Å": "Co 0.032 0.400 -0.037; C 1.290 -2.298 -0.138; C -1.651 -1.782 -1.039; C 1.303 -1.858 1.336; C -1.693 -1.966 0.487; C 0.870 -1.139 -1.034; C -0.471 -0.927 -1.456; C 0.310 -0.741 1.581; C -1.055 -0.770 1.180; C -0.124 2.031 -1.322; C 1.220 1.952 -0.815; C -1.018 2.190 -0.227; C 1.164 2.040 0.595; C -0.224 2.157 0.964; H 0.609 -3.152 -0.289; H 2.289 -2.653 -0.435; H -1.645 -2.758 -1.568; H -2.570 -1.264 -1.363; H 1.122 -2.715 2.018; H 2.307 -1.475 1.587; H -2.736 -2.079 0.824; H -1.176 -2.893 0.786; H 1.656 -0.757 -1.696; H -0.607 -0.425 -2.421; H 0.554 -0.109 2.445; H -1.748 -0.141 1.752; H -0.405 1.972 -2.371; H 2.117 1.815 -1.415; H -2.099 2.296 -0.281; H 2.007 1.996 1.280; H -0.604 2.214 1.983"}}}, "doubts": ["Some of these results are doubtful; see the notes after them."], "notes_on_the_results": {"doubts": ["Free Co(cod)(C5H5) has 1 mode under 15 cm⁻¹ in size. Unless it's only a group's turning, such a mode swings too far in the harmonic model, and each may overstate the pressure two to four times."]}, "run_times": ["r²SCAN single point on a molecule, to choose its spin, in VASP (31 atoms): 65 s on 16 vCPUs (AMD EPYC).", "rev-vdW-DF2 relaxation of a crystal and its cell in VASP (124 atoms): 646 s on 16 vCPUs (AMD EPYC).", "rev-vdW-DF2 force constants of a crystal by finite differences in VASP, 6 runs (248 atoms): 2,323 to 2,907 s each on 32 vCPUs (AMD EPYC).", "phonons and free energies from the force constants, in Phonopy (124 atoms): 5 s on 4 vCPUs (AMD EPYC).", "single points on a crystal, up to r²SCAN+rVV10, in VASP (124 atoms): 431 s on 16 vCPUs (AMD EPYC).", "single points on a crystal, up to PBE0, in VASP (124 atoms): 3,706 s on 32 vCPUs (AMD EPYC).", "rev-vdW-DF2 single point on a molecule in its crystal's shape, in VASP (31 atoms): 112 s on 16 vCPUs (AMD EPYC).", "a search of a molecule's shapes, with the learned potential OrbMol-v2 (31 atoms): 58 s on 8 vCPUs (AMD EPYC).", "rev-vdW-DF2 relaxation of a molecule in VASP, 3 runs (31 atoms): 442 to 643 s each on 16 vCPUs (AMD EPYC).", "rev-vdW-DF2 force constants of a molecule by finite differences in VASP, 4 runs (31 atoms): 1,381 to 1,727 s each on 16 vCPUs (AMD EPYC, Intel Xeon).", "single points on a molecule, up to r²SCAN+rVV10, in VASP (31 atoms): 277 s on 16 vCPUs (AMD EPYC).", "single points on a molecule, up to PBE0, in VASP (31 atoms): 188 s on 16 vCPUs (AMD EPYC)."]}